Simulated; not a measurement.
{"formula": "Ce2Ni7", "space_group": "P6_3/mmc", "property": "orbital make-up of the electronic states", "method": {"name": "r²SCAN, with Löwdin's projections of the states", "program": "our DFT code", "known_error": "In our tests on 61 crystals, our DFT code and VASP agreed within 0.05 eV on a centre and 1 point on a share nine times in ten, but another choice of orbitals often changes a share by 10 to 60% of itself, and typically moves a centre by 0.1 eV, or by 0.3 for an early metal's d and 0.7 for a metal's p."}, "notes": ["Our DFT code projects the states on free atoms' orbitals, made orthogonal by Löwdin's method, and our own script averages over energy, so counts and shares are approximate.", "A shell's centre is the mean energy of the middle 80% of its filled states, over all its element's atoms, and its marks are the means around their 10% and 90% points. Its count includes its share of the bonds, so a formally empty shell has one too.", "Energies are from the Fermi level, and states are counted down to −12 eV, or −17 for Ce 5d. A shell may have gaps between its marks, so its centre is a mean and needn't be a level. Weight in a distant band can pull a mark far out, and the centre too.", "Densities of states are of both spins, and are converged to about 5%, except beside narrow peaks and in dips. Those at the Fermi level are averaged over about 0.1 eV, so beside a steep edge they take in its tail.", "The rest of the states lies in shells that aren't named, such as most elements' outer s, or in no orbital, as between the atoms. Most metals' empty p shells aren't projected on, so their neighbours' counts and shares take in part of that weight.", "The d shell of Ce is wide enough to take in part of the neighbours' states, so its weight in the filled states and at the Fermi level can be too high.", "These states are calculated without spin–orbit coupling, which would split Ce 4f.", "The remaining notes are on the crystal's structure and ground state.", "r²SCAN leaves the 4f electron of trivalent Ce at the Fermi level, which can make an insulator a metal. A partly filled 4f shell has several states in r²SCAN, and a calculation can end in one that is up to 0.1 eV per atom above the lowest."], "caution": "The crystal's structure or ground state is in some doubt; see the notes after the results.", "structure": {"cell": {"a": 4.885, "c": 24.245}, "sites": [["Ce", "4f", "1/3", "2/3", 0.0301], ["Ce", "4f", "1/3", "2/3", 0.1747], ["Ni", "2a", 0, 0, 0], ["Ni", "4e", 0, 0, 0.168], ["Ni", "4f", "1/3", "2/3", 0.6678], ["Ni", "6h", 0.8336, 0.6672, 0.25], ["Ni", "12k", 0.1666, 0.3332, 0.5858]], "relaxed_in": "r²SCAN", "starting_structure": "a calculated one from the Materials Project"}, "values": {"filled_shells": {"Ce 5d": {"electrons_per_atom": 2.8, "centre_eV": -2.97, "lower_mark_eV": -5.1, "upper_mark_eV": -0.8}, "Ce 4f": {"electrons_per_atom": 1.1, "centre_eV": -1.2, "lower_mark_eV": -3.0, "upper_mark_eV": -0.1}, "Ni 3d": {"electrons_per_atom": 8.8, "centre_eV": -2.12, "lower_mark_eV": -3.6, "upper_mark_eV": -0.8}}, "states_at_the_fermi_level_per_eV_per_atom": 1.12, "mean_states_per_eV_per_atom_in_ranges_from_the_fermi_level": {"−1.5 to 0 eV": 1.77, "−0.3 to 0 eV": 0.87, "0 to 0.3 eV": 1.49, "0 to 1.5 eV": 2.46}, "shares_at_the_fermi_level_percent": {"Ni 3d": 48, "Ce 4f": 29, "Ce 5d": 11, "the rest": 12}, "states_at_the_fermi_level_per_eV_per_atom_of_its_element": {"Ce 5d": 0.53, "Ce 4f": 1.47, "Ni 3d": 0.69}}, "ground_state": {"method": "r²SCAN", "program": "our DFT code", "energy_above_hull_meV_per_atom": 0, "magnetic_order": "ferrimagnetic", "kind_of_order_is_decided_in_this_method": false}, "notes_on_the_results": {"notes": ["Within 1.5 eV of the Fermi level the density of states, per eV and atom and averaged over about 0.1 eV, is highest (4.50) at +0.70 eV. It stays above half of that from +0.33 to +1.08 eV. Within 1.5 eV of the Fermi level it is lowest (0.81) at −0.25 eV.", "The remaining notes are on the crystal's structure and ground state.", "The magnetic order is undecided, since the lowest states are too close to rank with confidence. DFT often gives a metal weak moments that the real one lacks, so this one's may not be real."]}, "run_times": {"this_property": ["Our DFT code, r²SCAN single point with density of states (36 atoms, 243 k-points, 768-point k-mesh for the density of states, spin-polarised): 15 min on 16 vCPUs (Intel Xeon)."]}}